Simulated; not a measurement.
{"material": "Pm-3m LaZn(111) on P6₃/mmc Ta₄AlC₃(0001)", "family": "joints between two conductors", "design": {"substrate": "Ta4AlC3", "film": "LaZn", "fit": 1}, "method": "One abrupt interface between two stoichiometric slabs in vacuum, at 0 K, with the film strained to the substrate. Indices are on the axes of each space group's standard setting. Each crystal was relaxed beforehand in r²SCAN+rVV10 in VASP. The learned potential PET-MAD ranked its faces and endings, and with D3 chose the arrangement, and but for magnetic metals and some other magnets set the film's thinning and inner displacements and each slab's far face, which DFT holds as they are. r²SCAN+rVV10 in our DFT code (PAW, 480 eV, dipole correction) relaxed up to 6 Å on each side of the interface, and the same atoms of each slab alone, for up to three pairs of endings. The values are those of the pair with the highest work of separation less the cost of its two cuts, which is the potential's less what the bare slabs gain in DFT.", "check_against_measurements": {"summary": "The works were compared with published values for 30 pairs. The 6 pairs of solid elements, whose values rest on estimated surface energies, were 0.27 J/m² off (root mean square), but the 24 of a metal on a carbide, nitride or boride, mostly measured as liquid drops and then raised by 28% (the median by which the solid metals' calculated surface energies exceed their liquids' measured surface tensions), were 1.3 J/m² too high on average, and their differences hardly beat predicting none (1.15 against 1.26 J/m²). The work functions of 41 faces, nearly all of elements, were 0.31 eV off, and 0.11 eV too low on average. Works between other compounds, and the distance, are unchecked. About a fifth of the library was added after this comparison: most of its magnets, ordered alloys and semimetals, every crystal of over 24 atoms, and those with Pr, Nd or a noble gas.", "properties": {"work of separation": {"bar": "missed, with an error in a change of 1.18 J/m², against a bar of 0.45 and 1.44 for predicting no change", "least_change_taken_as_resolved": "1.45 J/m²"}, "contact potential": {"bar": "missed, with an error in a change of 0.41 eV, against a bar of 0.30 and 0.82 for predicting no change", "least_change_taken_as_resolved": "0.45 eV"}}}, "warnings": ["Nothing tests whether the two crystals would react, or whether this interface could be grown. Other faces, endings or oxygen contents can give very different values."], "caution": "Some of these results are doubtful; see the notes after them.", "substrate": {"formula": "Ta4AlC3", "space_group": "P6_3/mmc", "lattice_lengths_A": [3.118, 3.118, 24.13], "face": "(0001)", "cells_in_the_ending": 1, "outer_planes_before_relaxing": "Ta, C at 1.2 Å, Ta at 2.5 Å", "bare_work_function_eV": 4.93}, "film": {"formula": "LaZn", "space_group": "Pm-3m", "lattice_lengths_A": [3.736, 3.736, 3.736], "face": "(111)", "cells_in_the_ending": 1, "outer_planes_before_relaxing": "Zn, La at 1.1 Å, Zn at 2.2 Å", "note": "The lattice lengths are the unstrained crystal's, and the bare levels the strained film's.", "bare_work_function_eV": 3.37}, "fit": "1 cell of LaZn(111) on 3 of Ta₄AlC₃(0001), with [1-10] along [1-100], in 25.3 Å² and 36 atoms; the film is strained by +2.2% and +2.2% in the plane and −1.6% along its normal", "values": {"work_of_separation_J_per_m2": 3.19, "shortest_distance_across_A": 2.77, "contact_potential_eV": -1.55}, "standard_errors": {"work_of_separation_J_per_m2": 0.24, "contact_potential_eV": 0.41, "shortest_distance_across_A": 0.04}, "definitions": {"work_of_separation_J_per_m2": "The energy to part the interface into two relaxed slabs, with the film still strained.", "shortest_distance_across_A": "The shortest distance between an atom of the substrate and one of the film.", "contact_potential_eV": "The film's work function less the substrate's, on the bare faces that join.", "standard_errors": "Rough allowances for tied endings, a field in a slab, charge in r²SCAN's bands or a semimetal's gap on the k-mesh. They aren't statistical, and leave out the method's own error."}, "search": ["the learned potential PET-MAD, with D3's dispersion, relaxed 32 placings of 4 pairs of endings, and has a work of separation of 3.28 J/m² for this one", "Ta₄AlC₃ ends, before relaxing and in one cell of its face, in Ta, C at 1.2 Å, Ta at 2.5 Å", "LaZn ends, before relaxing and in one cell of its face, in Zn, La at 1.1 Å, Zn at 2.2 Å"], "other_endings": ["in the same DFT with Ta₄AlC₃ ending in Al, Ta at 2.2 Å and LaZn ending in La, Zn at 1.1 Å, La at 2.2 Å, which ranks 0.31 J/m² behind: contact potential −1.86 eV and work of separation 2.90 J/m² (its joined cell's furthest atom, of Al, moved 0.86 Å)", "in the same DFT with LaZn ending in La, Zn at 1.1 Å, La at 2.2 Å, which ranks 0.46 J/m² behind: contact potential −2.37 eV and work of separation 2.71 J/m² (its joined cell's furthest atom, of La, moved 0.78 Å)", "another pair of endings ties with the first, in this ranking or in the potential's alone, so its values could have come first"], "bonding": "shortest distance across 2.77 Å (Zn–Ta, the film's atom first); contacts within 1.17 times their covalent radii and 0.7 Å of both atoms' shortest: Zn–Ta 23.7 per nm² at 2.77–2.90 Å", "structure": {"cell_A": [[0.0, 5.401, 0.0], [-4.678, -2.701, 0.0], [0.0, 0.0, 36.0]], "symbols": "Al Ta C Ta C Ta C Ta Al Ta C Ta C Ta C Ta Al Ta C Ta C Ta C Ta La Zn La Zn La Zn La Zn La Zn La Zn", "substrate_atoms": 24, "positions_from_the_learned_potential_A": [[-1.56, 0.9, 6.56], [-3.12, 0.0, 8.76], [-3.12, 1.8, 9.95], [-1.56, 0.9, 11.24], [-3.12, -0.0, 12.56], [-3.12, 1.8, 13.88], [-1.56, 0.89, 15.17], [-3.13, -0.01, 16.35], [-3.12, 3.6, 6.56], [-0.0, 0.0, 8.76], [-0.0, 1.8, 9.95], [-3.12, 3.6, 11.24], [-4.68, -2.7, 12.56], [-4.68, -0.9, 13.88], [-3.11, 3.6, 15.17], [-0.0, 0.01, 16.35], [-4.68, 0.9, 6.56], [-1.56, 2.7, 8.76], [-1.56, -0.9, 9.95], [-0.0, 3.6, 11.24], [-1.56, 2.7, 12.56], [-1.56, -0.9, 13.88], [-0.0, 3.61, 15.17], [-1.55, 2.7, 16.35], [-0.04, 1.81, 29.44], [-3.16, 1.81, 28.67], [-1.6, -0.89, 27.53], [-0.04, 1.82, 26.46], [-3.16, 1.82, 25.48], [-1.6, -0.89, 24.4], [-0.04, 1.81, 23.34], [-3.15, 1.81, 22.38], [-1.59, -0.89, 21.46], [-0.0, 1.81, 18.63], [-3.13, 1.81, 19.3], [-1.57, -0.9, 18.43]], "relaxed_positions_A": [[-1.56, 0.9, 6.56], [-3.12, 0.0, 8.76], [-3.12, 1.8, 9.95], [-1.56, 0.9, 11.24], [-3.12, -0.0, 12.56], [-3.12, 1.8, 13.91], [-1.57, 0.9, 15.18], [-3.13, -0.02, 16.36], [-3.12, 3.6, 6.56], [-0.0, 0.0, 8.76], [-0.0, 1.8, 9.95], [-3.12, 3.6, 11.24], [-4.68, -2.7, 12.56], [-4.68, -0.9, 13.89], [-3.11, 3.6, 15.18], [-0.01, 0.02, 16.36], [-4.68, 0.9, 6.56], [-1.56, 2.7, 8.76], [-1.56, -0.9, 9.95], [-0.0, 3.6, 11.24], [-1.56, 2.7, 12.56], [-1.56, -0.9, 13.89], [-0.0, 3.61, 15.18], [-1.54, 2.7, 16.36], [-0.03, 1.8, 29.64], [-3.15, 1.8, 28.87], [-1.6, -0.9, 27.73], [-0.03, 1.81, 26.67], [-3.15, 1.81, 25.69], [-1.59, -0.89, 24.61], [-0.03, 1.81, 23.55], [-3.14, 1.82, 22.55], [-1.58, -0.88, 21.57], [-0.0, 1.8, 18.65], [-3.12, 1.8, 19.33], [-1.56, -0.9, 18.46]], "largest_force_eV_per_A": 0.068}, "notes_on_the_results": {"known_limit": "The crystals have begun to react or mix, which the values include, where atoms have lost at least half of their shortest bonds to their own crystal and are bonded to the other: 1 Zn of LaZn (from La to Ta).", "warnings": ["The joined cell has rearranged, moving an atom of Zn in LaZn by 1.7 Å, and another search could end elsewhere."]}, "run_times": ["structure search with the learned potential PET-MAD and D3 (36 atoms): 91 s on 16 vCPUs (Intel Xeon).", "r²SCAN+rVV10 relaxation of a slab in our DFT code, 7 runs (12 to 36 atoms): 24 to 112 s each on 16 vCPUs (AMD EPYC, Intel Xeon).", "r²SCAN+rVV10 single point of a slab in our DFT code, 7 runs (12 to 36 atoms): 24 to 114 s each on 16 vCPUs (AMD EPYC, Intel Xeon)."]}